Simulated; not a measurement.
{"formula": "Sc2Fe3Sn", "space_group": "P6_3/mmc", "property": "electric field gradients and quadrupole couplings", "method": {"name": "r²SCAN", "program": "dft", "known_error": "In our tests on 74 crystals, none a known magnet or with a U, 83 quadrupole couplings lay typically 10% from the measured ones, but small ones can be far off, and in four salts with nearly degenerate d orbitals Fe's Mössbauer splittings were mostly 1.6 to 3 times too large."}, "notes": ["The gradients are for atoms at rest. Vzz is the tensor's principal value of largest size. A coupling is the size of eQVzz/h, for the isotope's tabulated quadrupole moment Q (Stone, IAEA, INDC(NDS)-0833, 2021).", "Spin–orbit coupling is left out, which can move the gradients at and beside Sn. In our tests it moved some heavy elements' by next to nothing, and Bi's in Bi₂Se₃ by over half.", "The gradients are those of the magnetic state, whose order, uneven filling of the orbitals or slight distortion can give a site a gradient or an asymmetry that the structure's symmetry forbids. Where it makes a site's atoms differ, the largest is given. An NQR line leaves out the hyperfine field of that order, which would split it.", "The remaining notes are on the crystal's structure and ground state.", "r²SCAN puts the magnetic metals Cr, Fe and Co too low in energy beside many of their compounds, so one that has been made can seem unstable, most of all where that element is among its competing phases.", "r²SCAN can give a metal moments that are too large, or that the real one lacks, and can choose the wrong order."], "caution": "Some of these results are doubtful; see the notes after them.", "values": {"sites": {"Sc": {"Vzz_1e21_V_per_m2": -0.75, "asymmetry": 0.0, "Vzz_axis": "along c (towards a neighbouring Sc)", "isotope": "45Sc", "quadrupole_coupling_size_MHz": 3.99, "highest_NQR_line_MHz": 0.856}, "Fe": {"Vzz_1e21_V_per_m2": -5.82, "asymmetry": 0.03}, "Sn": {"Vzz_1e21_V_per_m2": -5.57, "asymmetry": 0.0}}}, "structure": {"cell": {"a": 5.181, "c": 8.512}, "sites": [["Sc", "4f", "1/3", "2/3", 0.0654], ["Fe", "6h", 0.8212, 0.6424, 0.25], ["Sn", "2a", 0, 0, 0]], "relaxed_in": "r²SCAN", "starting_structure": "a calculated one from the Alexandria database"}, "ground_state": {"method": "r²SCAN", "program": "dft", "energy_above_hull_meV_per_atom": 93, "magnetic_order": "antiferromagnetic"}, "notes_on_the_results": {"notes": ["At Fe and Sn, a coarser mesh of k-points may change the gradient by up to a quarter, or by 0.04 × 10²¹ V/m² where it is small."]}, "run_times": {"this_property": ["r²SCAN single point with electric field gradients, 2 runs (12 atoms, spin-polarised): 33 s (600 k-points) and 47 s (1,152 k-points) on 16 vCPUs (AMD EPYC)."]}}